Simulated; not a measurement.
{"formula": "Ti3NbPt12", "space_group": "P4/mmm", "property": "plasma frequency and Fermi velocity", "method": {"name": "r²SCAN", "program": "The DFT code and BoltzTraP2 26.3.1", "known_error": "In our tests on 28 metals, its plasma frequencies missed the measured ones by 13% in the median and were mostly too high, most of all in the magnets Fe and FeSn, at 1.7 and 2.6 times the measured."}, "notes": ["BoltzTraP2 interpolated the bands from 10008 irreducible k-points. The sums over the Fermi surface are at 300 K, without spin–orbit coupling. The plasma frequency is Drude's, unscreened. All electrons are taken to have one mean free path λ, which isn't calculated. Correlations that make electrons heavier are left out."], "structure": {"cell": {"a": 3.933, "c": 15.754}, "sites": [["Ti", "1a", 0, 0, 0], ["Ti", "2g", 0, 0, 0.2462], ["Nb", "1b", 0, 0, 0.5], ["Pt", "1c", 0.5, 0.5, 0], ["Pt", "1d", 0.5, 0.5, 0.5], ["Pt", "2h", 0.5, 0.5, 0.2491], ["Pt", "4i", 0, 0.5, 0.1244], ["Pt", "4i", 0, 0.5, 0.3736]], "relaxed_in": "r²SCAN", "starting_structure": "a calculated one from the Alexandria database"}, "values": {"plasma_frequency_eV": 2.61, "rms_fermi_velocity_1e5_m_per_s": 2.69, "resistivity_times_mean_free_path_1e-16_ohm_m2": 23.3, "lowest_plasma_frequency_eV": 2.04, "highest_plasma_frequency_eV": 2.85, "resistivity_times_mean_free_path_along_best_axis_1e-16_ohm_m2": 19.5, "resistivity_times_mean_free_path_along_worst_axis_1e-16_ohm_m2": 38.3}, "ground_state": {"method": "r²SCAN", "program": "dft", "energy_above_hull_meV_per_atom": 41, "magnetic_order": "none"}, "notes_on_the_results": {"notes": ["The plasma frequency is 2.85 eV in the ab plane and 2.04 along c, with a root mean square of 2.61. On their own k-mesh, these sums have 0.55 states per eV and atom at the Fermi level.", "The resistivity times λ is 19.5 × 10⁻¹⁶ Ω m² in the ab plane and 38.3 along c, with a harmonic mean of 23.3."]}, "run_times": {"this_property": ["r²SCAN single point with band energies, 35 runs (16 atoms, 196 k-points): from 17 s (bands at 98 k-points) to 84 s (bands at 626 k-points) on 16 vCPUs, summing to 30 min.", "BoltzTraP2, band interpolation and Boltzmann transport, 5 runs (16 atoms): from 3 s (18 bands, 44 irreducible k-points) to 29 s (18 bands, 1,377 irreducible k-points) on 4 vCPUs (AMD EPYC), summing to 47 s.", "BoltzTraP2, band interpolation and Boltzmann transport, 2 runs (16 atoms, 18 bands): 77 s (3,750 irreducible k-points) and 8.4 min (10,008 irreducible k-points) on 32 vCPUs (Intel Xeon).", "Together these used 13 vCPU-hours."]}}